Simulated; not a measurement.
{"formula": "Sc2InSe", "space_group": "P6_3/mmc", "property": "surface energy and work function", "of": {"face": "(1 0 -1 1)", "termination": "half a plane of Se, with In at 0.26 Å beneath it as cut"}, "method": {"name": "r²SCAN on a slab", "program": "dft", "known_error": "In our r²SCAN tests, work functions were 0.2 eV too low on average and up to 0.7 (37 faces of 16 crystals), and five elements' mean surface energies within 21% of measurement; compounds' are untested."}, "notes": ["The surface stress is rough: in our test on one face of a metal, it went from 0.8 to 1.9 N/m with the mesh and the thickness.", "The cut leaves half of one plane on each side, and a face that ends in a whole plane can have very different values.", "The cut breaks 13.9 Sc–Sc (3.69 Å), 8.7 Sc–Se (2.67 Å) and 6.9 Sc–In (3.06 Å) bonds per nm², besides 6.9 In–In (3.69 Å) contacts, for the two new faces together.", "The slab is bare and stoichiometric. A learned potential (PET-OMat) chose its cut and starting positions, from which r²SCAN relaxed it. A reconstruction may have been missed, and no other thickness was tried."], "structure": {"cell": {"a": 3.691, "c": 15.27}, "sites": [["Sc", "4f", "1/3", "2/3", 0.6059], ["In", "2c", "1/3", "2/3", 0.25], ["Se", "2a", 0, 0, 0]], "relaxed_in": "r²SCAN", "starting_structure": "a calculated one from the Alexandria database", "slab": {"atoms": 64, "thickness_A": 12.5, "surface_cell": {"a": 7.38, "b": 15.71, "gamma": 83.3}}}, "values": {"surface_energy_J_per_m2": 0.85, "work_function_eV": 3.63, "tensile_surface_stress_averaged_over_directions_N_per_m": 0.2, "outer_atoms_move_out_from_slab_middle_A": {"Se": 0.06}}, "ground_state": {"method": "r²SCAN", "program": "dft", "energy_above_hull_meV_per_atom": 62, "magnetic_order": "none"}, "notes_on_the_results": {"notes": ["Another cut of this face gives 0.91 J/m², as the mean of its two sides."]}, "run_times": {"this_property": ["The learned potential PET-OMat, first guess at the structure, which DFT may not use (8 atoms): 8 s on 4 vCPUs (Intel Xeon).", "The learned potential PET-OMat, screening and relaxations of candidate slabs, 3 runs (at most 112 atoms): from 24 s (1 face) to 4.2 min (13 faces) on 16 vCPUs, summing to 6.6 min.", "r²SCAN relaxation in a fixed cell, 4 runs (cell with vacuum): from 17 s (16 atoms, 60 k-points, 5 steps) to 3.7 min (64 atoms, 15 k-points, 6 steps) on 16 vCPUs, summing to 7.0 min.", "r²SCAN relaxation in a fixed cell (8 atoms, 100 k-points, cell with vacuum, 4 steps): 52 s on 4 vCPUs (Intel Xeon).", "r²SCAN single point, 6 runs: from 26 s (16 atoms, 135 k-points, cell with vacuum) to 4.0 min (64 atoms, 32 k-points, cell with vacuum) on 16 vCPUs, summing to 12 min.", "r²SCAN single point, 4 runs (8 atoms): from 16 s (1,125 k-points) to 1.8 min (1,260 k-points) on 4 vCPUs (Intel Xeon), summing to 3.8 min.", "Together these used 7.2 vCPU-hours.", "These runs were for 5 cuts of its faces together."]}}